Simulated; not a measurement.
{"fragment": "CH2CH2OH", "formula": "C2H5O", "face": "Ru(0001)", "about": "Part of a network of reactions for the thermal atomic layer deposition of Ru on itself. The slab was cut from the crystal at rev-vdW-DF2's lattice (a = 2.711, c = 4.276 Å), and is 6.4 Å thick, with its lowest 50% of atoms held. In rev-vdW-DF2's tests of this slab with Cl, CO and an adatom, a finer k-mesh than the energies' moved an energy of adsorption by up to 0.01 eV (0.5%), a wider cell (where the site was the same) by 0.01 eV (0.6%), and more held layers by 0.07 eV (3.3%), where the percentages are of those energies' mean size.", "method": "Plane-wave PAW DFT. rev-vdW-DF2 made the structures and vibrations, from starts that learned potentials proposed, and r²SCAN+rVV10, optB88-vdW and RPBE are single points on those structures. optB88-vdW is close kin to rev-vdW-DF2, so their agreement shows little, and RPBE has no dispersion, so it binds large fragments too weakly. A star marks what is adsorbed. Each fragment is alone in its cell on a clean face, where a film that grows is crowded and rough. Energies are electronic, with no zero-point energy unless they say so. The slab is Ru64, with its lowest 32 atoms held, in a cell of 1.02 nm² by 22.5 Å, with a dipole correction. Its k-mesh is 2×2 shifted for structures and 3×3 shifted for energies, which are extrapolated from a Gaussian smearing of 0.2 eV. Each energy had a search for lower electronic states. rev-vdW-DF2's also tested for a magnet, and the other methods have spin only where it found one. Free molecules and solids were relaxed in rev-vdW-DF2 too, in cells and meshes of their own, and each method has one cutoff for them and the slab. Atoms count as bonded within 1.22 times the sum of their covalent radii plus 0.1 Å, and hollows of different stacking aren't told apart. Wavenumbers are with the slab held still, so by the reduced mass the stretch of a bond to one of its atoms is too low, by up to about half where that atom is much the lighter.", "search": "The learned potential PET-MAD relaxed 112 starts, which were made by docking it at random sites. It then tried 64 changes to the lowest. Another learned potential relaxed 144 more starts. DFT relaxed 2 of the proposed structures.", "known_errors": ["Against 9 binding energies of H, O and small molecules on Ru, Rh and Ir, derived from measurements, the mean absolute error was 0.33 eV (29% of the mean size) in rev-vdW-DF2, 0.49 (43%) in r²SCAN+rVV10, 0.33 (29%) in optB88-vdW and 0.29 (25%) in RPBE. In rev-vdW-DF2, all of them were too strong. RPBE's error is mostly that of NH₃ and two alkanes, which it binds too weakly or not at all. In rev-vdW-DF2, 7 differences between them of over 0.2 eV (0.61 on average) were 25% off, and 100% had the right sign. So rev-vdW-DF2 missed our pass mark (0.2 eV and 25%, with differences under 50% off and 85% right in sign). Trends between faces are barely tested. No measured case had a halogen, a precursor or a large ligand, or was on Mo or a compound.", "A random 75 early fragments were searched again, about three times as hard and from another seed. In rev-vdW-DF2 that found a state over 0.1 eV lower (3% of a mean formation energy) in 6 of them, by at most 0.8 eV. The larger ones among them had had about 50 to 65 starts on PET-MAD, where later ones have 112."], "first_starts_that_became_something_else_on_PET-MAD": {"C2H4* + OH*": 4, "CH2CHOH* + H*": 2}, "formation_energy_eV": {"reaction": "2 CH4(g) + H2O(g) → CH2CH2OH* + 2.5 H2(g)", "rev-vdW-DF2": 1.19, "r²SCAN+rVV10": 1.17, "optB88-vdW": 1.22, "RPBE": 2.5, "range": "1.33 eV, 88% of their mean size (0.05 eV without RPBE)", "signs": "agree"}, "in_rev-vdW-DF2": {"bonded": "C to 2 Ru; H to 1 Ru; O to 1 Ru", "bonds_to_the_slab_Å": {"C1–Ru(s)": [2.18, 2.44], "H2–Ru(s)": [1.97], "O7–Ru(s)": [2.21]}, "own_bonds_Å": {"C1–H2": 1.16, "C1–H3": 1.1, "C1–C4": 1.52, "C4–H5": 1.1, "C4–H6": 1.1, "C4–O7": 1.46, "O7–H8": 0.98}, "bader_charge_e": -0.25, "bader_charges_e": {"C1": -0.25, "H2": -0.03, "H3": 0.03, "C4": 0.44, "H5": 0.02, "H6": 0.03, "O7": -1.05, "H8": 0.57}, "work_function_eV": {"clean": 5.3, "with_it": 4.38}, "d_band_centre_of_the_bonded_atoms_when_clean_eV": -1.46, "largest_move_of_a_slab_atom_Å": 0.08, "wavenumbers_cm-1": "94 115 143 225 272 363 405 482 629 863 942 981 1052 1162 1188 1228 1347 1378 1438 2356 2900 2931 2962 3581", "poses_and_their_eV_above_it_on_the_structures_mesh": [["C to 2 Ru; H to 1 Ru; O to 1 Ru", 0.0], ["C to 1 Ru; O to 1 Ru", 0.07]], "structure_Å": "C1 0.00 0.00 1.92; H2 -1.15 -0.11 1.96; H3 0.31 -0.93 2.42; C4 0.32 1.17 2.83; H5 -0.16 1.07 3.82; H6 1.41 1.28 2.96; O7 -0.23 2.38 2.23; H8 0.23 3.18 2.56; Ru(s) -1.53 0.10 0.03; Ru(s) 1.11 0.08 0.05; Ru(s) -0.18 2.48 0.01"}, "run_times": ["a search for a fragment's poses with the learned potential PET-MAD (72 atoms): 469 s on 16 vCPUs (AMD EPYC).", "relaxations with a learned potential, and not DFT (72 atoms): 20 s on one shared H100.", "rev-vdW-DF2 relaxation of a slab, 3 runs (64 to 72 atoms): 29 to 117 s each on 16 vCPUs (AMD EPYC).", "rev-vdW-DF2 single point on a slab, with a search for lower electronic states, 4 runs (64 to 72 atoms): 16 to 316 s each on 16 vCPUs (AMD EPYC).", "r²SCAN+rVV10 single point on a slab, with a search for lower electronic states, 2 runs (64 to 72 atoms): 130 to 177 s each on 16 vCPUs (AMD EPYC).", "optB88-vdW single point on a slab, with a search for lower electronic states, 2 runs (64 to 72 atoms): 32 to 65 s each on 16 vCPUs (AMD EPYC).", "RPBE single point on a slab, with a search for lower electronic states, 2 runs (64 to 72 atoms): 24 to 52 s each on 16 vCPUs (AMD EPYC).", "rev-vdW-DF2 force constants of an adsorbate by finite differences in the DFT code, 2 runs (72 atoms): 356 to 469 s each on 16 vCPUs (AMD EPYC)."]}